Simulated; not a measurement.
{"material": "amorphous Si₆₆Ca₃₄ oxynitride with 59% N", "nominal_atomic_percent": {"Ca": 14.9, "N": 33.14, "O": 23.03, "Si": 28.92}, "how_its_cells_were_made": "The learned potential PET-MAD-S 1.6 cooled 6 melts of about 103 atoms (starting temperature 3400 to 4400 K) at 75 to 96 K/ps, with its pressure corrected to DFT's, to 45% of their starting temperature, and then to 300 K in a few ps. VASP, in r²SCAN+rVV10 without spin, then relaxed each glass's atoms and volume at 0 K. Springs kept the hot anions from pairing. So fast a quench leaves more disorder than a real glass has, and the composition may really crystallise or unmix.", "cell": "Number 3 of 6. One cell's values scatter about the glass's.", "atoms_in_the_cell": {"Ca": 15, "N": 34, "O": 24, "Si": 30}, "structure": {"method": "A learned potential's quench, last relaxed in r²SCAN+rVV10 by our DFT code.", "cubic_cell_side_angstrom": 10.892, "positions_angstrom": {"Ca": [[6.35, 6.83, 7.39], [4.45, 7.58, 4.83], [9.23, 9.09, 7.09], [4.03, 5.07, 1.41], [10.43, 1.65, 10.28], [3.68, 0.97, 7.0], [5.96, 10.52, 9.71], [8.02, 4.02, 10.77], [2.96, 5.45, 8.65], [9.78, 10.56, 2.28], [0.47, 6.45, 6.67], [1.69, 10.03, 9.18], [5.66, 1.9, 1.79], [2.45, 3.86, 4.1], [9.55, 3.52, 6.73]], "N": [[1.98, 8.08, 0.2], [7.27, 7.39, 5.1], [4.24, 6.44, 10.46], [4.28, 1.79, 9.45], [3.19, 3.64, 6.68], [7.95, 8.85, 9.36], [0.46, 8.41, 5.47], [9.03, 7.75, 0.54], [5.39, 8.9, 6.67], [4.84, 3.11, 3.9], [0.78, 2.65, 5.78], [2.48, 3.83, 10.44], [1.9, 1.14, 0.06], [1.7, 0.05, 4.92], [7.05, 6.14, 9.81], [5.59, 3.96, 0.06], [9.76, 3.64, 3.43], [2.7, 9.63, 7.05], [5.87, 2.67, 6.52], [9.93, 0.71, 4.48], [4.09, 9.03, 9.3], [7.14, 4.7, 4.07], [7.02, 2.32, 9.14], [5.2, 4.49, 8.5], [9.41, 5.44, 5.48], [1.25, 10.3, 2.09], [5.07, 0.46, 5.15], [0.46, 5.7, 10.38], [1.1, 2.01, 2.93], [7.37, 1.91, 4.21], [7.61, 10.14, 5.29], [9.1, 6.23, 3.09], [2.44, 8.47, 3.4], [0.15, 7.93, 2.46]], "O": [[0.16, 10.34, 7.3], [0.02, 3.57, 0.87], [3.32, 0.51, 2.66], [1.89, 4.98, 1.95], [9.62, 1.65, 1.51], [5.94, 8.93, 3.27], [8.52, 8.81, 3.0], [6.12, 10.67, 1.16], [4.51, 5.74, 3.5], [9.78, 6.06, 8.18], [9.84, 10.45, 10.81], [1.78, 2.0, 8.41], [1.66, 7.22, 8.53], [0.85, 4.42, 7.82], [5.28, 5.17, 5.84], [9.76, 3.59, 9.23], [8.36, 1.52, 6.67], [3.89, 7.01, 7.19], [7.49, 3.18, 1.85], [4.17, 8.83, 1.19], [10.71, 8.46, 9.5], [6.48, 8.07, 0.78], [6.34, 0.26, 7.54], [0.83, 5.98, 4.24]], "Si": [[10.56, 2.71, 2.23], [8.41, 0.83, 5.08], [10.57, 4.97, 9.02], [8.09, 6.05, 4.55], [5.47, 2.99, 9.54], [1.93, 0.92, 1.71], [9.38, 9.02, 10.29], [7.97, 3.35, 3.36], [3.76, 8.05, 10.63], [0.91, 7.3, 9.93], [3.94, 8.62, 7.6], [5.71, 1.99, 4.87], [4.83, 3.99, 6.92], [5.7, 9.2, 1.64], [1.56, 8.64, 1.76], [2.7, 2.26, 9.93], [1.67, 3.11, 7.14], [7.52, 7.59, 10.5], [6.01, 10.32, 6.09], [9.39, 7.59, 2.18], [1.3, 4.54, 0.52], [1.25, 9.78, 6.21], [5.46, 4.67, 4.24], [0.57, 1.37, 4.64], [7.36, 8.8, 4.18], [2.36, 10.27, 3.5], [0.92, 7.72, 4.01], [5.54, 5.44, 10.0], [10.19, 5.25, 3.98], [6.94, 1.8, 7.56]]}}, "density": {"method": "The volume that VASP's r²SCAN+rVV10 gave after the learned potential's quench.", "known_error": "It was 4% from the measured density (root mean square) in 45 oxide glasses and dense films.", "g_per_cm3": 2.96}, "thermal_conductivity": {"method": "Calculated by the harmonic theory of Allen and Feldman, in r²SCAN+rVV10 without spin, by our plane-wave PAW DFT code. That relaxed the cell's atoms again at its volume, to 0.003 eV/Å, and found its force constants by perturbation theory, at 500 eV and Γ. They were interpolated to 4×4×4 wavevectors, with the long-ranged forces of the Born charges. A mode's diffusivity sums its couplings to the others by the heat flux, and we gave that sum's delta function a Gaussian's standard deviation of 1.4 meV, which is four spacings of the lower half of the modes. The modes have Bose–Einstein statistics, and the structure is frozen at every temperature. Anharmonicity, the long free paths of sound waves, any electrons' heat and a film's interfaces are left out.", "known_error": "It usually reads low, and it failed its check on films. For about 55 bulk oxide glasses at room temperature, it gave a median 0.8 of the measured value, and 0.65 to 1.1 for eight in ten. About a quarter of those were measured as diffusivities, which we multiplied by our own heat capacities. For 19 oxide and nitride films the median was 0.8 too, but that range was 0.5 to 1.6, and it predicted the changes between one laboratory's films no better than assuming none. In–Zn and In–Ga–Zn oxides read 0.45 to 0.75, and no oxide of Hf or Zr could be checked. Other temperatures are nearly unchecked, and the cold values can be much lower still, as Si₃N₄'s was at 100 K.", "at_300_k_w_per_m_k": 0.99, "along_x_y_and_z_at_300_k_w_per_m_k": [0.907, 1.06, 0.999], "by_temperature_w_per_m_k": {"100 K": 0.451, "150 K": 0.657, "200 K": 0.804, "250 K": 0.911, "300 K": 0.99, "400 K": 1.1, "500 K": 1.16, "600 K": 1.2}}, "dielectric_response": {"method": "Perturbation theory in r²SCAN+rVV10 by our DFT code, on a shifted 2×2×2 mesh, with the ions' part from the harmonic modes at Γ. One soft mode can dominate that part in a cell.", "known_error": "These weren't themselves checked against measurements. In 356 oxide cells both constants were a median 2% above those of a method in VASP, whose static constant erred by about 25% against measured oxides. That one was 1.6 to 1.8 times too high for five of nine films with much La or Zr, and only 0.4 to 0.6 of the four highest measured constants, those of Nb₂O₅, SrTa₂O₆, LaLuO₃ and a bismuth borate.", "electronic_dielectric_constant": 3.52, "static_dielectric_constant": 10.8, "mean_born_charges_e": {"Ca": 2.4, "N": -2.36, "O": -1.99, "Si": 3.06}}, "run_times": ["r²SCAN+rVV10 relaxation, perturbation theory with a field and Allen–Feldman sums in our DFT code (103 atoms): 435 s on 16 vCPUs (AMD EPYC)."]}